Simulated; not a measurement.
{"formula": "CsOH", "space_group": "Cmc2_1", "property": "the cohesive energy, and the share of it that comes from correlation", "method": {"name": "AFQMC on cohesion, starting from the crystal as relaxed in r²SCAN", "program": "Our DFT code; VASP 6.6.1", "as_run": ["Our DFT code calculated the energy by auxiliary-field quantum Monte Carlo (AFQMC) for the structure that r²SCAN relaxed, in a supercell of 12 atoms at one k-point, with a basis made from PBEsol's orbitals. VASP carried it to the infinite crystal by the random-phase approximation (RPA) on Hartree–Fock orbitals."], "by_quantity": ["cohesive energy: AFQMC"], "in_general": "Auxiliary-field quantum Monte Carlo (AFQMC), without a constraint, in a supercell of up to 168 electrons, carried to the infinite crystal by Hartree–Fock and the random-phase approximation (RPA). It leaves out vibrations and spin–orbit coupling. Our DFT code does the random walk, with harder atomic datasets than a ground state's, at their own cutoff. VASP gives Hartree–Fock and the RPA. Our own scripts choose the supercells, extrapolate in the basis and the k-mesh, and add the parts.", "caveats": ["The error is judged from tests against measurements, the walk's noise and the supercell's shape.", "At room temperature it is in Cmcm, with each H in one of two places at random. This is an ordered model of it."]}, "notes": ["Our DFT code calculated the energy by auxiliary-field quantum Monte Carlo (AFQMC) for the structure that r²SCAN relaxed, in a supercell of 12 atoms at one k-point, with a basis made from PBEsol's orbitals. VASP carried it to the infinite crystal by the random-phase approximation (RPA) on Hartree–Fock orbitals.", "The error is judged from tests against measurements, the walk's noise and the supercell's shape. Much of it cancels between two forms of one formula, whose corrections have differed by about 0.02 eV per atom in our runs. The walk had 208 orbitals, and was carried to a complete basis by walking with more for each electron in a cell of 6 atoms."], "caution": "Some of these results are doubtful; see the notes after them.", "values": {"cohesive_energy_by_AFQMC_in_eV_per_atom": 3.41, "correction_by_AFQMC_to_the_cohesive_energy_in_eV_per_atom": 0.05, "share_of_the_cohesive_energy_that_comes_from_correlation_in_%": 41}, "structure": {"cell": {"a": 4.334, "b": 11.424, "c": 4.495}, "sites": [["Cs", "4a", 0, 0.1384, 0], ["O", "4a", 0, 0.4058, 0.0311], ["H", "4a", 0, 0.4651, 0.8765]], "relaxed_in": "r²SCAN", "starting_structure": "a calculated one from the Materials Project"}, "notes_on_the_results": {"notes": ["Cohesive energy by AFQMC: 3.41 ± 0.06 eV per atom, from free atoms that are calculated in the same way, without zero-point motion.", "r²SCAN itself gives 3.36 eV per atom, so the correction by AFQMC is 0.05 ± 0.06.", "That correction is no more than its error, so it doesn't settle whether the two methods disagree.", "On the same structure, Hartree–Fock gives 2.00 eV per atom, and with the RPA's correlation on its orbitals it gives 3.10. The walk adds 0.31 to that, since at a complete basis the RPA overstates the free atoms' correlation more than the crystal's. So correlation gives 41 ± 1% of the cohesive energy."], "on_the_method": {"uncertainty_of_the_calculation": {"cohesive energy": "0.06 eV per atom"}}}, "run_times": {"this_calculation": ["Our DFT code, PBEsol ground state (6 atoms, 3×3×3 k-mesh): 2 s on 4 vCPUs (AMD EPYC).", "Our DFT code, free-projection AFQMC energy with its PBEsol orbitals, 2 runs (1 k-point): 10 min (12 atoms, 64 correlated electrons, 208 orbitals, statistical error of 0.5 meV per atom) and 23 min (6 atoms, 32 correlated electrons, 368 orbitals, statistical error of 1.2 meV per atom) on 32 vCPUs (Intel Xeon).", "Our DFT code, free-projection AFQMC energy with its PBEsol orbitals, 2 runs (6 atoms, 1 k-point, 32 correlated electrons): 80 s (104 orbitals, statistical error of 0.9 meV per atom) and 5.7 min (192 orbitals, statistical error of 0.8 meV per atom) on 16 vCPUs (AMD EPYC)."]}}